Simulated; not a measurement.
{"formula": "Sc2TiRh5B2", "space_group": "P4/mbm", "property": "Seebeck coefficient against doping and temperature", "of": {"carriers": "holes"}, "method": {"name": "Boltzmann equation at a constant relaxation time, on r²SCAN's bands with spin–orbit coupling", "program": "The DFT code and BoltzTraP2 26.3.1", "known_error": "In our tests on six undoped semimetals at 300 K, it had the wrong sign in four, and missed the measured coefficients by 9 to 177 μV/K. In later tests with the DFT code on ScAs and WSi₂, whose bands overlap by over 1 eV, it had the right signs, and missed their small coefficients by up to 7 μV/K. Our only test on a doped crystal whose bands overlap by over 0.1 eV in r²SCAN was Cu₃SbSe₄, which is really a semiconductor, and there it missed measured coefficients by up to 340 μV/K. Our checks add no k-points between the lines that a note describes, so a value can occasionally be off by several times what they show, above all where many bands cross near an edge, as in a supercell."}, "notes": ["Each mass is that of one parabolic band with as many holes and the same conductivity or Seebeck coefficient. Those are of the holes alone, and count the undoped crystal's own among them. The Seebeck mass is null where no such band was found.", "While one sign of carrier conducts, the coefficient depends on how the relaxation time changes with energy, and not on its length. The second set of values has scattering in proportion to the density of states, which in doped crystals missed measurements by more, nearly always falling short, and sometimes had the wrong sign. Among undoped semimetals it had the measured sign in CoSi, NbP, NbAs, TaAs and ScAs, but on r²SCAN's bands not in Fe₂VAl.", "Doping only moves the Fermi level in the static crystal's bands, which is crude at 10²¹ per cm³. Phonon drag and polarons are left out, and whether the crystal can be so doped or so heated isn't calculated."], "caution": "Some of these results are doubtful; see the notes after them.", "values": {"net_doping_per_cm3": [1e+18, 1e+19, 1e+20, 1e+21], "seebeck_coefficient_microvolt_per_K": {"300 K": [-6, -6, -6, -4], "600 K": [-10, -10, -9, -8], "900 K": [-12, -12, -12, -11]}, "seebeck_coefficient_with_scattering_by_density_of_states_microvolt_per_K": {"300 K": [7, 7, 7, -1], "600 K": [8, 8, 7, 0], "900 K": [8, 8, 7, 1]}, "seebeck_coefficient_by_axis_microvolt_per_K": {"a": {"300 K": [-21, -20, -17, 16], "600 K": [-24, -24, -21, 14], "900 K": [-18, -17, -15, 16]}, "c": {"300 K": [-4, -4, -5, -6], "600 K": [-8, -8, -8, -11], "900 K": [-11, -11, -12, -14]}}, "conductivity_over_relaxation_time_1e18_per_ohm_m_s": {"300 K": [230, 230, 230, 220], "600 K": [230, 230, 230, 220], "900 K": [230, 230, 230, 220]}, "conductivity_over_relaxation_time_by_axis_1e18_per_ohm_m_s": {"a": {"300 K": [28, 28, 27, 28], "600 K": [33, 33, 33, 33], "900 K": [39, 39, 39, 39]}, "c": {"300 K": [630, 630, 630, 600], "600 K": [620, 620, 620, 600], "900 K": [610, 610, 610, 590]}}, "undoped_seebeck_coefficient_microvolt_per_K": {"300 K": -6, "600 K": -10, "900 K": -12}, "undoped_seebeck_coefficient_with_scattering_by_density_of_states_microvolt_per_K": {"300 K": 7, "600 K": 8, "900 K": 8}, "undoped_seebeck_coefficient_by_axis_microvolt_per_K": {"a": {"300 K": -21, "600 K": -24, "900 K": -18}, "c": {"300 K": -4, "600 K": -8, "900 K": -11}}, "undoped_conductivity_over_relaxation_time_1e18_per_ohm_m_s": {"300 K": 230, "600 K": 230, "900 K": 230}, "undoped_conductivity_over_relaxation_time_by_axis_1e18_per_ohm_m_s": {"a": {"300 K": 28, "600 K": 33, "900 K": 39}, "c": {"300 K": 630, "600 K": 620, "900 K": 610}}, "undoped_carriers_of_each_sign_per_cm3": {"300 K": 5.5e+21, "600 K": 5.5e+21, "900 K": 5.6e+21}, "fermi_level_below_the_valence_band_top_eV": {"300 K": [0.81, 0.81, 0.82, 0.88], "600 K": [0.82, 0.82, 0.82, 0.88], "900 K": [0.82, 0.82, 0.83, 0.88]}, "conductivity_mass_in_electron_masses": {"300 K": [3.9, 3.9, 3.9, 3.8], "600 K": [3.6, 3.6, 3.6, 3.5], "900 K": [3.3, 3.3, 3.3, 3.2]}, "seebeck_mass_in_electron_masses": {"300 K": [null, null, null, 1.3], "600 K": [0.24, 0.25, 0.33, 1.2], "900 K": [0.63, 0.63, 0.69, 1.3]}, "overlap_of_these_bands_eV": 1.47}, "structure": {"cell": {"a": 9.279, "c": 3.109}, "sites": [["Sc", "4g", 0.1743, 0.6743, 0], ["Ti", "2a", 0, 0, 0], ["Rh", "2c", 0, 0.5, 0.5], ["Rh", "8j", 0.0712, 0.2175, 0.5], ["B", "4g", 0.3773, 0.8773, 0]], "relaxed_in": "r²SCAN", "starting_structure": "a calculated one from the Materials Cloud three-dimensional crystals database, as copied in the data set Massive Atomic Diversity"}, "ground_state": {"method": "r²SCAN", "program": "dft", "energy_above_hull_meV_per_atom": 0, "magnetic_order": "none"}, "notes_on_the_results": {"notes": ["The undoped crystal's own electrons and holes change the coefficient by 10 μV/K or more up to 10²¹ per cm³ at 300 K, up to 10²¹ at 600 K and up to 10²¹ at 900 K, and the second set's often at heavier doping and lower temperature too. Those values, of which some even have their sign reversed, hang on the overlap, and on giving electrons and holes the same relaxation time. r²SCAN can close a real gap.", "The bands have an overlap of 1.47 eV, against an overlap of 1.48 eV without spin–orbit coupling. A narrow gap or an overlap can change much with the method, and these results with it.", "Within 0.3 eV of their top, the valence bands have maxima at a point near k = (0.5, 0, 0.15) (4 valleys). Here k is in the reciprocal axes of the conventional cell. Valleys with a barrier of under 15 meV between them count as one. Where two bands cross, the interpolation can make the crossing look like a valley.", "The sums count the calculated bands' states within 1.2 eV of the band edges, with BoltzTraP2's limit on the Fermi function's argument (fd._FD_XMAX) set to 60. For the second set, our script finds the mean squared velocity at each energy in bins of 0.005 meV, on up to eight randomly shifted k-meshes.", "BoltzTraP2 interpolated the bands from 1,441 k-points that symmetry leaves distinct, and misses further points in and around the overlap by about 2 meV. The crystal's lattice planes lie up to 9.3 Å apart, so each k-point near a band edge was put on a line of 12 across the zone, at right angles to those planes. As a check, the sums were repeated with lines of half as many, and on a coarser mesh of the interpolated bands, each time with other random shifts. That changes the given tables of Seebeck coefficients and conductivities by 1% or less, with a coefficient's size taken as at least 86 μV/K and at most 500.", "If the real crystal has a gap, even HSE06 may leave it too narrow or closed, since the structure was relaxed without one, which can move the bonds that set it.", "The undoped values hang on the overlap, and the coefficient above all on the assumption that electrons and holes have the same relaxation time. At 300, 600 and 900 K the two sets disagree even in its sign, so the bands alone don't settle it.", "The values without an axis are for grains of all orientations side by side. It can conduct under 5% as well in the plane of a and b as it does at best, so the coefficient there is of little use, and a few carriers of the other sign can set it.", "No doping that was calculated gives the coefficient the carriers' own sign, so they have no power factor."]}, "run_times": {"this_property": ["r²SCAN+SOC single point with band energies, 6 runs (20 atoms, 224 k-points): from 56 s (bands at 27 k-points) to 2.6 min (bands at 122 k-points) on 16 vCPUs, summing to 12 min.", "r²SCAN+SOC single point with band energies, 6 runs (20 atoms, 224 k-points): from 2.0 min (bands at 136 k-points) to 5.2 min (bands at 135 k-points) on 16 vCPUs (Intel Xeon), summing to 22 min.", "BoltzTraP2, band interpolation and Boltzmann transport, 3 runs (20 atoms, 36 bands): from 44 s to 1.9 min (both of those: 1,441 irreducible k-points) on 4 vCPUs (AMD EPYC), summing to 3.5 min.", "BoltzTraP2, band interpolation and search for valleys (20 atoms, 36 bands, 634 irreducible k-points): 13 s on 4 vCPUs (AMD EPYC).", "Together these used 9.1 vCPU-hours."]}}